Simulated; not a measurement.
{"formula": "Gd5CuBi3", "space_group": "P6_3/mcm", "property": "electric field gradients and quadrupole couplings", "method": {"name": "r²SCAN+rVV10", "program": "dft", "known_error": "In our tests on 74 crystals, none a known magnet or with a U, 83 quadrupole couplings lay typically 10% from the measured ones, but small ones can be far off, and in four salts with nearly degenerate d orbitals Fe's Mössbauer splittings were mostly 1.6 to 3 times too large."}, "notes": ["The gradients are for atoms at rest. Vzz is the tensor's principal value of largest size. A coupling is the size of eQVzz/h, for the isotope's tabulated quadrupole moment Q (Stone, IAEA, INDC(NDS)-0833, 2021, and for Bi arXiv:2503.19488). A site's number counts its element's sites in the structure's order. The gradients are calculated with harder PAW data than usual, which can change the gradients at elements other than Bi by about a tenth.", "Spin–orbit coupling is left out, which can move the gradients at and beside Gd and Bi. In our tests it moved some heavy elements' by next to nothing, and Bi's in Bi₂Se₃ by over half.", "The gradient at Gd1 and Gd2 is less sure than the known error says: in our tests on three metals, Gd's was 0.4 to 1.6 times the measured one.", "The gradients are those of the magnetic state, whose order, uneven filling of the orbitals or slight distortion can give a site a gradient or an asymmetry that the structure's symmetry forbids. Where it makes a site's atoms differ, the largest is given. An NQR line leaves out the hyperfine field of that order, which would split it."], "caution": "Some of these results are doubtful; see the notes after them.", "values": {"sites": {"Gd1": {"Vzz_1e21_V_per_m2": 3.32, "asymmetry": 0.0, "isotope": "155Gd", "quadrupole_coupling_size_MHz": 102, "highest_NQR_line_MHz": 51.0}, "Gd2": {"Vzz_1e21_V_per_m2": -3.25, "asymmetry": 0.79, "isotope": "155Gd", "quadrupole_coupling_size_MHz": 99.7, "highest_NQR_line_MHz": 54.8}, "Cu": {"Vzz_1e21_V_per_m2": -0.92, "asymmetry": 0.0, "isotope": "63Cu", "quadrupole_coupling_size_MHz": 4.88, "highest_NQR_line_MHz": 2.44}, "Bi": {"Vzz_1e21_V_per_m2": 11.1, "asymmetry": 0.47, "Vzz_axis": "along c", "isotope": "209Bi", "quadrupole_coupling_size_MHz": 113, "highest_NQR_line_MHz": 18.5}}}, "structure": {"cell": {"a": 9.345, "c": 6.464}, "sites": [["Gd", "4d", "1/3", "2/3", 0], ["Gd", "6g", 0.2567, 0, 0.25], ["Cu", "2b", 0, 0, 0], ["Bi", "6g", 0.6138, 0, 0.25]], "relaxed_in": "r²SCAN+rVV10", "starting_structure": "a calculated one from the Materials Project"}, "ground_state": {"method": "r²SCAN+rVV10", "program": "dft", "energy_above_hull_meV_per_atom": 0, "magnetic_order": "ferromagnetic"}, "notes_on_the_results": {"notes": ["By Löwdin's projections, Bi's p orbital along the axis of Vzz holds 1.23 electrons, and the two across it 1.25 each on average. These counts move charge from anions to cations, so they compare only between sites with like neighbours, and to about 0.03 electron. In our tests an imbalance of under 0.2 electron followed the gradient poorly.", "At Gd1, Gd2 and Cu, a coarser mesh of k-points may change the gradient by up to a quarter, or by 0.04 × 10²¹ V/m² where it is small.", "The remaining notes are on the crystal's structure and ground state.", "r²SCAN+rVV10 can choose the wrong magnetic order in a metal."]}, "run_times": {"this_property": ["r²SCAN+rVV10 single point with electric field gradients, 2 runs (18 atoms, spin-polarised, 800 eV cutoff): 4.0 min (216 k-points) and 9.5 min (490 k-points) on 16 vCPUs (AMD EPYC).", "r²SCAN+rVV10 single point (18 atoms, 216 k-points, spin-polarised): 1.8 min on 16 vCPUs (AMD EPYC).", "Together these used 4.1 vCPU-hours."]}}